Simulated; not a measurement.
{"material": "amorphous SiO₂/largely crystalline HfO₂ with an oxide layer of 50% B and 50% Ba, at 10.9×10¹⁴ cations/cm²", "family": "thinner and thicker dipole layers between amorphous silica and largely crystalline hafnia", "design": {"dopant": "B", "codopant": "Ba", "share": 50, "cations": 12}, "added_cations_1e14_per_cm2": {"B": 5.44, "Ba": 5.44}, "method": "Learned potentials made this structure. NEP89 quenched the two films, and PET-MAD relaxed them, and then, with every mass set to 25 u, melted the middle of the stack at 5000 K, held it at 3200 K for 4.5 ps, cooled it to 1400 K in 9 ps and then to 100 K, and relaxed it. r²SCAN at 500 eV (PAW, Γ point, dipole correction) then relaxed it for up to 12 steps, towards 0.12 eV/Å. Atoms tagged 0 stayed where the potentials put them, and those tagged 2 moved as one body. The undoped stacks' and crystalline oxides' values were calculated beforehand in the DFT code, with the same PAW files. A threshold shift is the vacuum step of a blank, which is the same stack with a layer of HfO₂, less this stack's. The blank's layer has as many cations as this one. What HSE06 adds to the blank is taken from a blank with eight. No cell was tested for whether bonds still join the silica to the hafnia.", "check_against_measurements": "At this dose the method failed its check. With La, Al and Y, mean shifts from the blank were 0.37 V off, where predicting no shift gives 0.29, though the three came out in the measured order. From the stack with no layer, which wasn't the check's zero, they were 0.20 V off. The measured values were interpolated or scaled from other doses, and the other elements and quantities are unchecked at this one. No measured shift was compared for B. No measured shift was compared for Ba.", "limits": "There is no silicon channel, gate metal or fixed charge, and the layer was put at the interface by hand. The potentials have no explicit long-range electrostatics. PET-MAD's energies favour large dipoles more than r²SCAN's do, so it probably exaggerates differences between layers. The slab's free faces can set its gap. The melt's height is fixed by an assumed volume for each oxide, which the added thickness mostly repeats.", "note": "This is one small glass. Its step scatters from glass to glass by 0.6 to 1.2 V, depending on the layer, so only the mean of many is a prediction. A state's shares are as the DFT code divides it among the atoms, and another division would give other shares.", "zero_of_the_shifts": "The blank only adds HfO₂ to HfO₂, which should shift nothing, yet its vacuum step lies 0.41 ± 0.05 V from that of the stack with no layer, for an unknown cause. So the zero of these shifts is unsure by about that much, and those from the blank were mostly more negative than the measured ones.", "threshold_shift_of_all_cells_V": {"mean": -1.171, "standard_error": 0.091, "cells": 126, "mean_from_the_stack_with_no_layer": -0.758}, "r2SCAN": {"vacuum_step_hafnia_less_silica_eV": -0.957, "slab_gap_eV": 3.962, "highest_filled_state_shares": {"O": 0.94, "Si": 0.04, "Hf": 0.0, "Ba": 0.02, "B": 0.0}, "lowest_empty_state_shares": {"O": 0.39, "Si": 0.0, "Hf": 0.61, "Ba": 0.0, "B": 0.0}, "threshold_shift_V": -0.496, "largest_force_left_eV_per_angstrom": 0.085, "dopants": {"B": {"effective_coordination_number": 2.95, "oxygen_bond_angstrom": 1.373, "share_of_its_oxygens_on_Si": 0.12, "share_of_its_oxygens_on_Hf": 0.62}, "Ba": {"effective_coordination_number": 5.13, "oxygen_bond_angstrom": 2.688, "share_of_its_oxygens_on_Si": 0.38, "share_of_its_oxygens_on_Hf": 0.54}}, "Si_O_Si_bridges": 44, "oxygens_on_one_Si": 8, "O_O_bonds": 0}, "structure_from_the_learned_potentials": {"cell_angstrom": [10.5, 10.5, 30.0], "elements": "O Si O Si O O Si Si O Si O Si O O O O Si O O O O Si Si O O O Si O O O O O Si O O O O Si O O O O Si O O Si Si Si O O O Si O O Si O O O O O O Si Si O O O O O Si Si Si Si O O O O O Hf O Hf O Hf O O O O Hf O O O Hf O O O Hf Hf O O O O O Hf O O O Hf O O O O O Hf Hf Hf Hf Hf Hf O O Hf O O O O Hf Hf O Hf O O Hf O Hf O O O O Hf Hf Hf O O O O Ba O O O Ba Ba Ba O B O O B O O O Ba O B O Ba O O B B O O B", "tags": "110001111000001110101000011001101010100010010100000011001001111111111100121211121111221212211211111221221222122112122122212212122222111122121211111111111111111111111111111", "positions_angstrom": [[1.208, 7.926, 12.45], [6.76, 1.151, 10.423], [5.775, 4.204, 5.303], [0.482, 7.724, 5.946], [7.397, 4.171, 7.313], [4.12, 4.449, 11.588], [4.219, 0.003, 11.709], [2.165, 6.955, 11.662], [8.059, 1.336, 11.441], [7.151, 4.893, 5.866], [1.87, 5.605, 8.182], [2.647, 4.184, 8.192], [4.549, 8.046, 6.204], [10.038, 4.964, 7.178], [6.841, 2.399, 9.382], [7.543, 5.206, 9.867], [6.511, 6.43, 9.542], [0.224, 9.252, 5.402], [7.565, 7.713, 9.536], [6.677, 8.81, 7.317], [5.423, 1.088, 11.296], [1.114, 0.074, 5.854], [10.056, 5.0, 5.546], [2.691, 8.866, 8.107], [0.391, 0.531, 7.223], [5.688, 5.518, 13.325], [4.756, 5.858, 12.064], [0.072, 7.45, 7.522], [1.223, 1.496, 5.073], [10.074, 5.906, 9.638], [0.108, 1.388, 12.003], [8.544, 4.627, 5.042], [2.572, 9.026, 9.702], [0.797, 4.043, 5.066], [1.613, 1.308, 14.253], [3.434, 2.932, 5.358], [6.972, 10.233, 9.644], [5.918, 7.465, 6.835], [4.088, 4.281, 7.456], [10.306, 6.548, 5.064], [3.558, 6.828, 12.569], [8.363, 1.619, 7.408], [0.286, 5.98, 8.202], [2.612, 3.598, 9.709], [2.669, 10.062, 5.908], [9.013, 5.124, 10.606], [9.507, 0.617, 8.03], [7.537, 9.067, 8.663], [5.611, 6.534, 8.127], [2.092, 7.518, 5.894], [8.942, 9.605, 8.135], [4.738, 3.371, 6.26], [0.549, 8.155, 16.108], [9.772, 1.236, 9.511], [7.131, 2.637, 7.797], [1.788, 3.089, 7.32], [8.061, 5.838, 14.442], [5.706, 2.26, 7.03], [6.842, 6.506, 5.898], [9.446, 3.563, 10.807], [2.565, 7.455, 10.195], [9.517, 1.948, 10.936], [9.304, 6.523, 13.536], [4.646, 9.768, 13.059], [5.544, 6.533, 10.826], [1.246, 9.768, 10.073], [3.966, 9.629, 10.355], [2.805, 0.779, 11.923], [1.636, 1.564, 12.685], [2.57, 4.118, 11.242], [1.808, 2.898, 5.682], [3.081, 8.616, 6.542], [2.957, 4.203, 16.948], [2.016, 9.052, 24.954], [1.779, 2.986, 20.65], [5.516, 9.05, 24.95], [6.661, 8.08, 18.385], [0.16, 6.561, 20.694], [5.705, 7.84, 20.839], [3.767, 2.652, 24.516], [2.0, 0.362, 21.221], [3.775, 1.644, 20.798], [7.3, 10.413, 19.488], [6.786, 2.49, 18.87], [3.769, 4.122, 23.125], [7.269, 4.121, 23.134], [5.485, 4.072, 19.427], [2.025, 6.609, 24.898], [8.778, 7.672, 20.038], [0.266, 4.125, 23.137], [7.266, 2.648, 24.521], [3.798, 5.378, 19.281], [5.425, 0.214, 21.247], [9.016, 6.608, 24.906], [3.896, 6.648, 20.831], [0.133, 1.872, 20.978], [6.53, 1.297, 16.001], [1.639, 9.759, 17.517], [2.029, 5.862, 21.305], [2.02, 3.801, 24.946], [7.27, 1.396, 22.934], [5.439, 9.37, 19.536], [3.775, 6.65, 22.94], [0.259, 1.399, 22.939], [0.882, 2.739, 17.914], [5.519, 5.239, 23.422], [0.264, 9.37, 23.14], [7.269, 6.648, 22.943], [5.499, 5.347, 21.269], [3.765, 9.37, 23.133], [9.014, 3.799, 24.954], [2.111, 4.136, 18.943], [7.417, 2.638, 16.969], [3.768, 7.901, 24.527], [2.048, 9.689, 19.49], [0.266, 7.904, 24.534], [9.016, 5.24, 23.43], [9.209, 1.805, 17.452], [5.518, 1.356, 24.886], [7.267, 7.9, 24.53], [3.765, 1.395, 22.934], [9.147, 0.187, 21.307], [7.269, 9.368, 23.136], [5.518, 6.606, 24.9], [9.148, 9.564, 19.581], [0.265, 2.652, 24.524], [5.539, 2.746, 21.034], [5.518, 10.484, 23.417], [0.269, 6.651, 22.948], [9.014, 9.051, 24.958], [2.015, 10.487, 23.423], [5.514, 3.798, 24.947], [7.281, 6.471, 20.701], [3.432, 8.294, 19.767], [8.65, 4.067, 15.953], [9.039, 5.52, 21.348], [2.015, 1.36, 24.891], [9.015, 10.488, 23.424], [7.236, 1.581, 20.739], [2.02, 5.241, 23.424], [0.575, 8.542, 20.189], [9.013, 1.357, 24.897], [0.624, 5.531, 19.06], [3.79, 2.819, 19.135], [0.898, 3.796, 15.188], [5.356, 3.94, 17.225], [4.374, 4.764, 15.174], [6.609, 4.031, 14.895], [8.776, 6.875, 16.994], [9.809, 8.966, 11.166], [2.421, 8.67, 14.504], [8.908, 2.715, 20.759], [7.848, 4.65, 15.025], [6.588, 8.134, 16.005], [8.946, 8.086, 13.508], [10.387, 1.822, 18.105], [9.022, 5.94, 11.983], [0.107, 0.85, 19.169], [1.656, 5.429, 11.432], [3.989, 1.244, 16.872], [3.808, 0.286, 19.275], [6.098, 8.518, 17.188], [7.054, 5.32, 19.137], [6.979, 9.794, 14.222], [9.762, 9.266, 17.716], [1.946, 3.144, 12.363], [5.536, 4.784, 14.455], [4.248, 4.34, 16.517], [0.1, 5.889, 14.199], [5.055, 9.415, 17.425], [0.49, 9.06, 17.068]]}, "structure_after_r2SCAN": {"cell_angstrom": [10.5, 10.5, 30.0], "elements": "O Si O Si O O Si Si O Si O Si O O O O Si O O O O Si Si O O O Si O O O O O Si O O O O Si O O O O Si O O Si Si Si O O O Si O O Si O O O O O O Si Si O O O O O Si Si Si Si O O O O O Hf O Hf O Hf O O O O Hf O O O Hf O O O Hf Hf O O O O O Hf O O O Hf O O O O O Hf Hf Hf Hf Hf Hf O O Hf O O O O Hf Hf O Hf O O Hf O Hf O O O O Hf Hf Hf O O O O Ba O O O Ba Ba Ba O B O O B O O O Ba O B O Ba O O B B O O B", "tags": "110001111000001110101000011001101010100010010100000011001001111111111100121211121111221212211211111221221222122112122122212212122222111122121211111111111111111111111111111", "positions_angstrom": [[1.189, 7.956, 12.449], [6.768, 1.153, 10.419], [5.775, 4.204, 5.303], [0.482, 7.724, 5.946], [7.397, 4.171, 7.313], [4.124, 4.501, 11.55], [4.223, 0.003, 11.698], [2.142, 6.975, 11.672], [8.07, 1.334, 11.432], [7.151, 4.893, 5.866], [1.87, 5.605, 8.182], [2.647, 4.184, 8.192], [4.549, 8.046, 6.204], [10.038, 4.964, 7.178], [6.843, 2.4, 9.38], [7.515, 5.205, 9.863], [6.507, 6.443, 9.536], [0.224, 9.252, 5.402], [7.578, 7.709, 9.52], [6.677, 8.81, 7.317], [5.428, 1.086, 11.284], [1.114, 0.074, 5.854], [10.056, 5.0, 5.546], [2.691, 8.866, 8.107], [0.391, 0.531, 7.223], [5.729, 5.563, 13.244], [4.748, 5.914, 12.027], [0.072, 7.45, 7.522], [1.223, 1.496, 5.073], [10.058, 5.903, 9.629], [0.126, 1.429, 11.988], [8.544, 4.627, 5.042], [2.562, 9.039, 9.701], [0.797, 4.043, 5.066], [1.621, 1.295, 14.233], [3.434, 2.932, 5.358], [6.975, 10.229, 9.649], [5.918, 7.465, 6.835], [4.088, 4.281, 7.456], [10.306, 6.548, 5.064], [3.549, 6.867, 12.554], [8.363, 1.619, 7.408], [0.286, 5.98, 8.202], [2.6, 3.606, 9.71], [2.669, 10.062, 5.908], [8.986, 5.141, 10.6], [9.507, 0.617, 8.03], [7.537, 9.067, 8.663], [5.611, 6.534, 8.127], [2.092, 7.518, 5.894], [8.942, 9.605, 8.135], [4.738, 3.371, 6.26], [0.552, 8.109, 16.106], [9.773, 1.255, 9.503], [7.131, 2.637, 7.797], [1.788, 3.089, 7.32], [8.018, 5.944, 14.428], [5.706, 2.26, 7.03], [6.842, 6.506, 5.898], [9.422, 3.58, 10.812], [2.514, 7.471, 10.193], [9.52, 1.967, 10.927], [9.269, 6.58, 13.504], [4.645, 9.776, 13.051], [5.532, 6.61, 10.801], [1.252, 9.814, 10.054], [3.964, 9.619, 10.356], [2.817, 0.792, 11.906], [1.655, 1.579, 12.669], [2.575, 4.142, 11.238], [1.808, 2.898, 5.682], [3.081, 8.616, 6.542], [2.942, 4.319, 16.834], [1.986, 9.21, 24.84], [1.757, 3.116, 20.533], [5.486, 9.207, 24.835], [6.655, 8.232, 18.311], [0.132, 6.702, 20.583], [5.671, 7.979, 20.737], [3.737, 2.81, 24.402], [1.966, 0.498, 21.11], [3.748, 1.784, 20.68], [7.262, 10.56, 19.379], [6.779, 2.633, 18.776], [3.739, 4.28, 23.011], [7.238, 4.278, 23.02], [5.462, 4.213, 19.32], [1.995, 6.766, 24.784], [8.755, 7.802, 19.919], [0.236, 4.282, 23.023], [7.236, 2.805, 24.406], [3.77, 5.522, 19.162], [5.387, 0.355, 21.131], [8.986, 6.766, 24.791], [3.862, 6.785, 20.716], [0.114, 1.986, 20.86], [6.504, 1.357, 15.948], [1.607, 9.832, 17.394], [2.001, 5.994, 21.192], [1.99, 3.958, 24.831], [7.24, 1.553, 22.82], [5.395, 9.498, 19.439], [3.744, 6.808, 22.825], [0.228, 1.556, 22.825], [0.867, 2.849, 17.804], [5.489, 5.397, 23.308], [0.234, 9.528, 23.026], [7.239, 6.806, 22.829], [5.469, 5.487, 21.149], [3.735, 9.528, 23.019], [8.984, 3.957, 24.839], [2.092, 4.27, 18.833], [7.394, 2.716, 16.88], [3.738, 8.059, 24.412], [2.009, 9.826, 19.377], [0.236, 8.061, 24.419], [8.986, 5.398, 23.315], [9.204, 1.884, 17.325], [5.487, 1.514, 24.772], [7.236, 8.058, 24.416], [3.735, 1.553, 22.82], [9.126, 0.314, 21.185], [7.238, 9.525, 23.021], [5.488, 6.764, 24.785], [9.095, 9.694, 19.446], [0.235, 2.81, 24.41], [5.515, 2.888, 20.926], [5.487, 10.642, 23.302], [0.238, 6.808, 22.834], [8.984, 9.209, 24.844], [1.985, 10.645, 23.308], [5.484, 3.956, 24.832], [7.252, 6.613, 20.591], [3.398, 8.445, 19.69], [8.641, 4.173, 15.914], [9.005, 5.67, 21.236], [1.984, 1.518, 24.776], [8.984, 10.645, 23.309], [7.216, 1.722, 20.629], [1.989, 5.398, 23.309], [0.554, 8.668, 20.076], [8.982, 1.515, 24.782], [0.59, 5.658, 18.954], [3.772, 2.959, 19.022], [0.858, 3.836, 15.133], [5.341, 4.037, 17.114], [4.37, 4.736, 15.024], [6.638, 4.055, 14.789], [8.731, 6.906, 17.004], [9.802, 8.971, 11.134], [2.383, 8.775, 14.5], [8.898, 2.838, 20.636], [7.842, 4.736, 14.977], [6.543, 8.18, 15.932], [8.941, 8.148, 13.448], [10.378, 1.918, 17.986], [8.968, 5.983, 11.956], [0.105, 0.952, 19.048], [1.649, 5.442, 11.442], [3.946, 1.313, 16.73], [3.763, 0.428, 19.153], [6.062, 8.607, 17.102], [7.033, 5.461, 19.02], [6.994, 9.842, 14.187], [9.728, 9.353, 17.597], [1.988, 3.156, 12.37], [5.555, 4.795, 14.345], [4.232, 4.4, 16.393], [0.058, 5.906, 14.134], [4.997, 9.486, 17.319], [0.466, 9.089, 16.991]]}, "run_times": ["melt and quench of 2 cells with the learned potential PET-MAD, 64 runs (171 atoms): 2,115 to 7,243 s each on 4 vCPUs (AMD EPYC, Intel Xeon).", "r²SCAN relaxation, 126 runs (171 atoms): 145 to 894 s each on 16 vCPUs (AMD EPYC, Intel Xeon).", "HSE06 single point, 4 runs (171 atoms): 556 to 896 s each on 16 vCPUs (AMD EPYC, Intel Xeon)."]}